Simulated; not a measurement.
{"material": "Hf0.5Zr0.5O2 with uncompensated vacancies on 3.12% of the O sites, as a (111) film at -2% biaxial strain", "series": ["Hf0.5Zr0.5O2 with n uncompensated anion vacancies, in a cell of 32 formula units, as a (111) film at -2% strain: the number n changes", "Hf0.5Zr0.5O2 with 2 uncompensated anion vacancies, in a cell of 32 formula units, as a (111) film: the strain changes", "Fluorite oxides with 2 uncompensated anion vacancies, in a cell of 32 formula units, as a (111) film at -2% strain: the host changes"], "method": "Plane-wave PAW DFT in our DFT code, with static nuclei, in a neutral periodic cell of 32 formula units, Hf16Zr16O62. Structures were searched with the learned potential PET-MAD, which also proposed the steps, and relaxed on r²SCAN+rVV10's forces at the k-point (¼, ¼, ¼). Values in r²SCAN, PBEsol and LDA are each relaxed again in that functional, on its own lattice, and HSE06's are single points on the r²SCAN+rVV10 structures. Energies, gaps and charges are taken on four k-points that include Γ, after a search for lower electronic states, which also tries spin in the main method, and in the others if the gap is narrow. A gap is between the last filled and the first empty level there, a defect's included. The smooth cutoff is centred at 570 eV, or 510 eV in HSE06. The film is a bulk cell with no surfaces, whose plane is held at this strain from the same composition's stress-free polar phase (positive is tensile). It can stretch and shear out of that plane. The polar phase's long axis is a, its polar and spacer layers alternate along b, and its polar axis is c. Space groups are those of the pure oxides. Each phase was tested for a plateau by relaxing its atoms further, towards 0.001 eV/Å, and then its cell if they moved, and any fall of over 0.5 meV per formula unit was kept. The cations are in one fixed quasi-random arrangement. Coordinations are Hoppe's effective ones, with their weighted bond lengths. Uncompensated vacancies were put in one at a time, and r²SCAN+rVV10 tried each on every distinct site of each stress-free phase. The search for the tetragonal phase leans against forms in which Hf and Zr lose their eighth bond, and of two searches for a sevenfold phase, one that keeps it whole is preferred to one that half collapses. Each rival phase is clamped to the same plane, in the lowest of the orientations that fit it best. The polar phase has the film's named orientation, and is listed again in its own lowest one, which is the fair match for its rivals. Lattices are in the first one's axes. The orientations that are tried follow the pure phase's shape and symmetry, so with dopants or vacancies an untried one can lie lower. The other methods keep the main one's orientations, which needn't be their lowest, as the functionals differ in how far they favour a denser one. A phase that wasn't found may last in an orientation that fits less well. Two cells' levels are lined up by the mean electrostatic potential at their O atoms. There is no vibrational, surface or interface energy.", "known_errors": ["The checks against measurements give mean differences, for r²SCAN+rVV10 unless another method is named. Our marks were set beforehand. A value's is in brackets, and changes between compositions or stresses have to be within 50% of their size, with 80% going the right way.", "The polar phase's lattice constants, against measured ones of HfO2 with Ce, Y or Zr and of ZrO2: 0.6% off on 16 values (mark 1%). This met our marks.", "The HSE06 gap, against a film of Hf0.5Zr0.5O2: 6% too high on 1 value (mark 10%). This met our marks.", "The tetragonal phase's energy over the monoclinic's at 0 K, against the heats of that change in hot HfO2 and ZrO2: 28% too high on 2 values (mark 30%); the change is 98% off. This missed our marks.", "Whether the dopants with which one lab found a high remanent polarisation (Y, La, Sr, Ba, Nd, Sm and Er) favour polar over monoclinic HfO2, at 6.25%, more than those with a low one (Al, Ga, In, Mg, Co and Ni): 42 of 42 pairs go the right way. This met our marks. The order within either group wasn't tested.", "Which way HfO2's phases move with more Y, Sr, Ba, Mg or Ce, against experiment: 5 of 6 go the right way. This met our marks. The wrong one is Mg's.", "Other dopants weren't checked, nor the effects of vacancies or strain.", "VASP's r²SCAN+rVV10 differs by 6% on 23 energies (of 36 meV per formula unit on average).", "In undoped crystals, on 33 energies (of 47 meV per formula unit on average), the differences from the RPA are 6% for r²SCAN+rVV10, 33% for r²SCAN, 13% for PBEsol, 35% for LDA and 50% for HSE06.", "A doped cell's stress-free phases are searched twice, the second time harder. So a lower form may remain.", "Another quasi-random arrangement of the dopants changed 84 energies between phases by 24% on average, and 28 meV per formula unit at most."], "doubts": ["Some of these results are doubtful; see the notes after them."], "energy_over_the_polar_phase_meV_per_formula_unit": {"antipolar orthorhombic (Pbca)": {"r²SCAN+rVV10": -23.8, "r²SCAN": -20.6, "PBEsol": -20.6, "LDA": -22.2, "HSE06": -18.9, "methods_agree_on_the_sign": "yes"}, "tetragonal (P4₂/nmc)": {"r²SCAN+rVV10": 18.6, "r²SCAN": 12.3, "PBEsol": 13.0, "LDA": 14.9, "HSE06": 5.2, "methods_agree_on_the_sign": "yes"}, "best-oriented polar": {"r²SCAN+rVV10": -0.1, "r²SCAN": -0.1, "PBEsol": 0.0, "LDA": 0.2, "HSE06": 0.0, "methods_agree_on_the_sign": "too close to tell"}}, "lowest_of_these": {"r²SCAN+rVV10": "antipolar", "r²SCAN": "antipolar", "PBEsol": "antipolar", "LDA": "antipolar", "HSE06": "antipolar"}, "changes": {"from": "Hf0.5Zr0.5O2 with uncompensated vacancies on 3.12% of the O sites, as a (111) film at 0% biaxial strain", "the antipolar orthorhombic (Pbca) phase's energy over that of the polar phase in the film's named orientation, in meV per formula unit": {"r²SCAN+rVV10": -5.7, "r²SCAN": -6.1, "PBEsol": -4.8, "LDA": -4.4, "HSE06": -6.2, "methods_agree_on_the_sign": "yes"}, "the tetragonal (P4₂/nmc) phase's energy over that of the polar phase in the film's named orientation, in meV per formula unit": {"r²SCAN+rVV10": -25.4, "r²SCAN": -33.9, "PBEsol": -30.5, "LDA": -17.3, "HSE06": -39.4, "methods_agree_on_the_sign": "yes"}, "the best-oriented polar phase's energy over that of the polar phase in the film's named orientation, in meV per formula unit": {"r²SCAN+rVV10": -0.1, "r²SCAN": -0.1, "PBEsol": 0.0, "LDA": 0.2, "HSE06": 0.0, "methods_agree_on_the_sign": "too close to tell"}, "the polar phase's gap, in eV": {"r²SCAN+rVV10": 0.03, "r²SCAN": 0.02, "PBEsol": 0.02, "LDA": 0.02, "HSE06": 0.03, "methods_agree_on_the_sign": "too close to tell"}, "the polar phase's last filled and first empty levels, in eV": {"HSE06": [0.06, 0.08]}}, "phases": {"polar orthorhombic (Pca2₁)": {"search": "PET-MAD relaxed 1 start, of which 1 kept this phase, and r²SCAN+rVV10 refined 2.", "r²SCAN+rVV10": {"a_b_c_A": [5.2, 5.008, 5.006], "angles_deg": [88.5, 88.6, 88.6], "volume_per_cation_site_A3": 32.56, "by_element": {"Hf": {"coordination": 6.7, "bond_A": 2.118, "bader_charge_e": 2.71}, "Zr": {"coordination": 6.4, "bond_A": 2.126, "bader_charge_e": 2.55}, "O": {"coordination": 3.4, "bond_A": 2.12, "bader_charge_e": -1.36}}, "mean_anion_shifts_from_fluorite_A": {"tetragonal_along_a": 0.364, "polar_along_c": 0.32, "antipolar_along_c": 0.317}, "mean_stress_in_the_plane_GPa": -8.5, "rms_shift_from_the_pure_phase_A": 0.07}, "r²SCAN": {"a_b_c_A": [5.213, 5.02, 5.025], "angles_deg": [88.5, 88.6, 88.6]}, "PBEsol": {"a_b_c_A": [5.192, 5.003, 5.001], "angles_deg": [88.5, 88.6, 88.6]}, "LDA": {"a_b_c_A": [5.15, 4.966, 4.954], "angles_deg": [88.5, 88.6, 88.6]}, "gap_eV": {"r²SCAN+rVV10": 1.76, "r²SCAN": 1.73, "PBEsol": 1.43, "LDA": 1.4, "HSE06": 2.39}, "lowest_sites_found": [{"what": "anion vacancy", "bonded_sites": ["Zr", "Zr", "Zr", "Zr"], "nearest_vacancy_A": 3.5}, {"what": "anion vacancy", "bonded_sites": ["Hf", "Zr", "Zr", "Zr"], "nearest_vacancy_A": 3.5}]}, "monoclinic (P2₁/c)": {"search": "PET-MAD relaxed 2 starts, of which 1 kept this phase, and r²SCAN+rVV10 refined 2.", "not_found": "In r²SCAN+rVV10 it relaxed to a structure nearer to the tetragonal phase. It ended 0.33 Å rms from the pure tetragonal phase, with 0 atoms over 0.7 Å from its sites, and 43% of the way to the monoclinic phase. That end lies at +3.9 meV per formula unit from the polar phase."}, "antipolar orthorhombic (Pbca)": {"search": "PET-MAD relaxed 4 starts, of which 4 kept this phase, and r²SCAN+rVV10 refined 3.", "r²SCAN+rVV10": {"a_b_c_A": [5.198, 5.007, 4.986], "angles_deg": [88.7, 88.9, 88.6], "volume_per_cation_site_A3": 32.42, "by_element": {"Hf": {"coordination": 6.8, "bond_A": 2.12, "bader_charge_e": 2.71}, "Zr": {"coordination": 6.4, "bond_A": 2.128, "bader_charge_e": 2.54}, "O": {"coordination": 3.4, "bond_A": 2.122, "bader_charge_e": -1.36}}, "mean_stress_in_the_plane_GPa": -7.9}, "r²SCAN": {"a_b_c_A": [5.209, 5.024, 5.001], "angles_deg": [88.7, 88.9, 88.6]}, "PBEsol": {"a_b_c_A": [5.191, 5.001, 4.98], "angles_deg": [88.7, 88.9, 88.6]}, "LDA": {"a_b_c_A": [5.151, 4.958, 4.939], "angles_deg": [88.8, 88.8, 88.7]}, "gap_eV": {"r²SCAN+rVV10": 1.77, "r²SCAN": 1.74, "PBEsol": 1.39, "LDA": 1.36, "HSE06": 2.4}, "last_filled_and_first_empty_levels'_shifts_from_the_polar_phase_eV": {"HSE06": [-0.04, -0.02]}, "lowest_sites_found": [{"what": "anion vacancy", "bonded_sites": ["Zr", "Zr", "Zr", "Zr"], "nearest_vacancy_A": 3.7}, {"what": "anion vacancy", "bonded_sites": ["Hf", "Zr", "Zr", "Zr"], "nearest_vacancy_A": 3.7}]}, "tetragonal (P4₂/nmc)": {"search": "PET-MAD relaxed 3 starts, of which 3 kept this phase, and r²SCAN+rVV10 refined 4.", "r²SCAN+rVV10": {"a_b_c_A": [5.243, 5.094, 5.095], "angles_deg": [86.6, 87.2, 87.2], "volume_per_cation_site_A3": 33.89, "by_element": {"Hf": {"coordination": 6.3, "bond_A": 2.119, "bader_charge_e": 2.72}, "Zr": {"coordination": 6.0, "bond_A": 2.136, "bader_charge_e": 2.54}, "O": {"coordination": 3.2, "bond_A": 2.129, "bader_charge_e": -1.36}}, "mean_stress_in_the_plane_GPa": 1.0, "rms_shift_from_the_pure_phase_A": 0.25, "share_of_Hf_and_Zr_with_eight_bonds_of_those_that_vacancies_allow": 0.04}, "r²SCAN": {"a_b_c_A": [5.276, 5.112, 5.114], "angles_deg": [86.5, 87.0, 87.0]}, "PBEsol": {"a_b_c_A": [5.243, 5.099, 5.101], "angles_deg": [86.4, 87.0, 87.0]}, "LDA": {"a_b_c_A": [5.162, 5.046, 5.045], "angles_deg": [86.6, 87.5, 87.6]}, "gap_eV": {"r²SCAN+rVV10": 1.3, "r²SCAN": 1.31, "PBEsol": 0.97, "LDA": 0.9, "HSE06": 1.9}, "last_filled_and_first_empty_levels'_shifts_from_the_polar_phase_eV": {"HSE06": [0.43, -0.06]}, "lowest_sites_found": [{"what": "anion vacancy", "bonded_sites": ["Hf", "Zr", "Zr", "Zr"], "nearest_vacancy_A": 4.4}, {"what": "anion vacancy", "bonded_sites": ["Zr", "Zr", "Zr", "Zr"], "nearest_vacancy_A": 4.4}]}, "best-oriented polar": {"search": "PET-MAD relaxed 4 starts, of which 2 kept this phase, and r²SCAN+rVV10 refined 3.", "r²SCAN+rVV10": {"a_b_c_A": [5.2, 5.005, 5.009], "angles_deg": [88.5, 88.6, 88.6], "volume_per_cation_site_A3": 32.56, "by_element": {"Hf": {"coordination": 6.7, "bond_A": 2.118, "bader_charge_e": 2.71}, "Zr": {"coordination": 6.4, "bond_A": 2.126, "bader_charge_e": 2.55}, "O": {"coordination": 3.4, "bond_A": 2.12, "bader_charge_e": -1.36}}, "mean_stress_in_the_plane_GPa": -8.5}, "r²SCAN": {"a_b_c_A": [5.214, 5.023, 5.023], "angles_deg": [88.5, 88.6, 88.6]}, "PBEsol": {"a_b_c_A": [5.192, 5.001, 5.004], "angles_deg": [88.5, 88.6, 88.6]}, "LDA": {"a_b_c_A": [5.149, 4.956, 4.964], "angles_deg": [88.5, 88.5, 88.7]}, "gap_eV": {"r²SCAN+rVV10": 1.77, "r²SCAN": 1.73, "PBEsol": 1.43, "LDA": 1.4, "HSE06": 2.39}, "last_filled_and_first_empty_levels'_shifts_from_the_polar_phase_eV": {"HSE06": [-0.01, 0.0]}}, "non-polar orthorhombic (Pbcn)": {"not_found": "It wasn't found without stress, so it wasn't tried as a film."}}, "r²SCAN+rVV10_structure_of_the_polar_phase": {"cell_A": [[10.399, 0.134, 0.125], [0.114, 10.014, 0.125], [0.114, 0.134, 10.011]], "fractional_positions": {"Hf": "0.0151 0.0066 0.0006; 0.0159 0.0090 0.5005; 0.9822 0.2405 0.7487; 0.0141 0.5084 0.5035; 0.9834 0.7413 0.2483; 0.2663 0.2419 0.4998; 0.2672 0.7401 0.4999; 0.4835 0.2422 0.2496; 0.4829 0.2410 0.7491; 0.5154 0.5080 0.0016; 0.5158 0.5077 0.5004; 0.4844 0.7404 0.2499; 0.7345 0.0099 0.7505; 0.7663 0.2385 0.0002; 0.7661 0.2397 0.4993; 0.7676 0.7397 0.9990", "Zr": "0.9839 0.2431 0.2485; 0.0127 0.5081 0.9951; 0.9866 0.7395 0.7469; 0.2348 0.0107 0.2517; 0.2334 0.0116 0.7487; 0.2656 0.2414 0.9992; 0.2330 0.5110 0.2498; 0.2343 0.5096 0.7522; 0.2674 0.7431 0.0012; 0.5161 0.0080 0.0013; 0.5153 0.0082 0.4999; 0.4843 0.7418 0.7484; 0.7352 0.0097 0.2514; 0.7341 0.5100 0.2514; 0.7333 0.5078 0.7509; 0.7695 0.7416 0.5025", "O": "0.1299 0.1447 0.1238; 0.1192 0.1489 0.3763; 0.1281 0.1500 0.6236; 0.1173 0.1485 0.8752; 0.0646 0.4155 0.1895; 0.1849 0.4165 0.4400; 0.0571 0.4186 0.6908; 0.1863 0.4185 0.9383; 0.1277 0.6471 0.1179; 0.1183 0.6499 0.3761; 0.1306 0.6479 0.6293; 0.0647 0.9128 0.1865; 0.1866 0.9145 0.4380; 0.0632 0.9176 0.6866; 0.1850 0.9134 0.9329; 0.3818 0.1067 0.1264; 0.3685 0.1064 0.3752; 0.3812 0.1063 0.6256; 0.3686 0.1050 0.8753; 0.3131 0.3376 0.1858; 0.4352 0.3393 0.4352; 0.3094 0.3336 0.6860; 0.4360 0.3401 0.9335; 0.3823 0.6050 0.1267; 0.3686 0.6048 0.3757; 0.3826 0.6053 0.6253; 0.3638 0.6070 0.8757; 0.3137 0.8369 0.1873; 0.4367 0.8369 0.4358; 0.3133 0.8380 0.6829; 0.4382 0.8387 0.9354; 0.6299 0.1476 0.1253; 0.6185 0.1500 0.3758; 0.6303 0.1474 0.6254; 0.6195 0.1483 0.8752; 0.5636 0.4151 0.1867; 0.6844 0.4123 0.4355; 0.5614 0.4136 0.6867; 0.6861 0.4131 0.9388; 0.6300 0.6477 0.1243; 0.6180 0.6477 0.3761; 0.6347 0.6431 0.6246; 0.6173 0.6469 0.8770; 0.5639 0.9147 0.1899; 0.6880 0.9171 0.4391; 0.5653 0.9150 0.6885; 0.6886 0.9135 0.9363; 0.8813 0.1037 0.1252; 0.8690 0.1055 0.3758; 0.8799 0.1038 0.6261; 0.8685 0.1016 0.8746; 0.8120 0.3363 0.1837; 0.9356 0.3392 0.4371; 0.8131 0.3379 0.6811; 0.9351 0.3341 0.9341; 0.8801 0.6047 0.1269; 0.8702 0.6024 0.3830; 0.8693 0.6045 0.8685; 0.8120 0.8348 0.1863; 0.9378 0.8405 0.4330; 0.8127 0.8341 0.6883; 0.9402 0.8326 0.9423"}}, "notes_on_the_results": {"doubts": ["The cell that is listed as tetragonal is so only on average. It has distorted with the cell's own period, and only 4% of the Hf and Zr that could have eight bonds keep them. An undistorted tetragonal phase would lie higher."]}, "run_times": ["one phase's search with PET-MAD, and its r²SCAN+rVV10 relaxations in our DFT code, 5 runs (96 atoms): 59 to 85 s each on 4 vCPUs (AMD EPYC).", "r²SCAN+rVV10 single points in our DFT code with a vacancy on each distinct site, and relaxations with steps from PET-MAD, 5 runs (94 to 95 atoms): 2,392 to 3,809 s each on 4 vCPUs (AMD EPYC).", "r²SCAN+rVV10 single points in our DFT code with a vacancy on each distinct site, and relaxations with steps from PET-MAD, 4 runs (94 to 95 atoms): 1,401 to 2,154 s each on 8 vCPUs (AMD EPYC).", "tighter r²SCAN+rVV10 relaxations of the phases in our DFT code, 5 runs (94 atoms): 58 to 353 s each on 8 vCPUs (AMD EPYC 9755, Intel Xeon).", "one phase's r²SCAN+rVV10 relaxations in our DFT code as a clamped film, with starts and steps from PET-MAD, 5 runs (94 atoms): 239 to 625 s each on 8 vCPUs (AMD EPYC, AMD EPYC 9755).", "r²SCAN+rVV10 single points in our DFT code, with a search for lower electronic states and Bader charges (94 atoms): 4,158 s on 8 vCPUs (Intel Xeon).", "the phases, bands and saddle relaxed again in r²SCAN, in our DFT code, with steps from PET-MAD (94 atoms): 12,435 s on 8 vCPUs (AMD EPYC 9755).", "tighter r²SCAN relaxations of the phases in our DFT code (94 atoms): 348 s on 8 vCPUs (AMD EPYC 9755).", "r²SCAN single points in our DFT code, with a search for lower electronic states (94 atoms): 1,974 s on 8 vCPUs (AMD EPYC 9755).", "the phases, bands and saddle relaxed again in PBEsol, in our DFT code, with steps from PET-MAD (94 atoms): 2,558 s on 8 vCPUs (AMD EPYC 9755).", "tighter PBEsol relaxations of the phases in our DFT code (94 atoms): 219 s on 8 vCPUs (AMD EPYC 9755).", "PBEsol single points in our DFT code, with a search for lower electronic states (94 atoms): 197 s on 8 vCPUs (AMD EPYC 9755).", "the phases, bands and saddle relaxed again in LDA, in our DFT code, with steps from PET-MAD (94 atoms): 12,118 s on 8 vCPUs (AMD EPYC 9755).", "tighter LDA relaxations of the phases in our DFT code (94 atoms): 209 s on 8 vCPUs (AMD EPYC 9755).", "LDA single points in our DFT code, with a search for lower electronic states (94 atoms): 500 s on 8 vCPUs (AMD EPYC 9755).", "HSE06 single points in our DFT code, with a search for lower electronic states (94 atoms): 139 s on one H100."]}